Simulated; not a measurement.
{"formula": "MgIrTaO6", "space_group": "P4_2nm", "property": "band gap", "method": {"name": "HSE06, without phonons or spin–orbit coupling", "program": "The DFT code (and the DFT code for the ground state's spin–orbit coupling)", "known_error": "In our one test on a magnet of a 4d or 5d metal HSE06's gap was about 2 eV wider than the measured one, and in 44 magnetic insulators of 3d metals it missed by 0.7 eV on average."}, "notes": ["Whether the gap is direct is judged in the zone of the magnetic cell, which is twice as large as the crystal's primitive cell and folds its bands.", "Spin–orbit coupling, which is left out, may change this gap.", "An atomic sphere holds only a third to three quarters of a 4d or 5d ion's spin.", "The remaining notes are on the crystal's structure and ground state.", "The magnetic orders were compared without spin–orbit coupling, which is strong on Ir, and can change which is lowest.", "r²SCAN can choose the wrong magnetic order, or give one to a crystal that really has none."], "caution": "Some of these results are doubtful; see the notes after them.", "structure": {"cell": {"a": 4.644, "c": 9.248}, "sites": [["Mg", "2a", 0, 0, 0], ["Ir", "2a", 0, 0, 0.3314], ["Ta", "2a", 0, 0, 0.6642], ["O", "4c", 0.1906, 0.1906, 0.499], ["O", "4c", 0.1993, 0.1993, 0.1725], ["O", "4c", 0.2078, 0.2078, 0.8239]], "relaxed_in": "r²SCAN", "starting_structure": "a calculated one from the Alexandria database"}, "values": {"band_gap_eV": 1.65, "gap_type": "direct", "least_direct_gap_eV": 1.65, "band_gap_with_spin_orbit_eV": null, "sizes_of_the_largest_moments_within_atomic_spheres_μB": {"Ir": 0.87, "O": 0.14}}, "ground_state": {"method": "r²SCAN", "program": "The DFT code, and the DFT code for spin–orbit coupling, in r²SCAN's locally collinear form", "energy_above_hull_meV_per_atom": 75, "band_gap_eV": 0.43, "band_gap_with_spin_orbit_eV": 0.45, "magnetic_order": "antiferromagnetic"}, "notes_on_the_results": {"notes": ["HSE06 can hold up moments and open a false gap in a compound of a 4d or 5d metal that is really a metal, as many ruthenates and molybdates are.", "HSE06 with spin–orbit coupling isn't set up here for magnets. The change that the coupling makes in r²SCAN would leave a gap of 1.65 eV, but what it does to this partly filled shell there needn't hold in HSE06.", "The remaining notes are on the crystal's structure and ground state.", "By the formula's charges, its Ir has four 5d electrons, and in an octahedron spin–orbit coupling usually leaves such an ion with no moment (J = 0). So the real crystal may well have no moments on Ir, and no order of them. In our tests K₂OsBr₆ and Ba₂YIrO₆ kept their moments even with the coupling, though both are really non-magnetic (Warzanowski et al., doi:10.1103/PhysRevB.108.125120, 2023; and Hammerath et al., arXiv:1707.06027, 2017).", "The two runs' gaps are 0.45 eV with the coupling and 0.45 eV without it. The gap with the coupling is given as it stands, so its difference from the ground state's own gap includes the change of PAW data.", "With spin–orbit coupling, Ir's spin density can point many ways within each atom, and r²SCAN has no unique form for that. The run with it takes the locally collinear form, which follows the spin's direction at each point. The gap and Ir's spin can depend strongly on that choice, and on the code. The projected form, which is the DFT code's default and takes only the spin along one axis, tends to give narrower gaps, and the multicollinear form wider ones. None is known to be the most accurate."]}, "run_times": {"this_property": ["HSE06 single point with band energies (36 atoms, 32 k-points, bands at 5 k-points, spin-polarised): 98 s on 32 vCPUs (AMD EPYC)."]}}